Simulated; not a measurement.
{"formula": "Sr3Hg2", "space_group": "P4/mbm", "property": "Bader charges", "method": {"name": "r²SCAN, with Bader's analysis of the density", "program": "our DFT code", "known_error": "In our tests on over 100 crystals, our DFT code's and VASP's mean charges of an element differed by 0.01 e in the median, and by about 0.3 e at most, in perchlorates, where our DFT code's match a calculation with all the electrons."}, "notes": ["Sites are numbered by element in the order of the structure's list, and are given only where an element's atoms differ by 0.05 e or more.", "A Bader charge is not an oxidation state: in a salt it's usually smaller, and in an alloy it also counts how the atoms share the space.", "Our own script averages the atoms' charges, and gives any maximum of the density on a bond between two like atoms of a non-metal or metalloid to those atoms.", "Electrons between the atoms, as in an electride, count as an atom's unless the density has a maximum there.", "The values leave out spin–orbit coupling."], "values": {"mean_charges_e": {"Sr": 1.13, "Hg": -1.69}, "charges_of_unlike_sites_e": {"Sr1": 0.83, "Sr2": 1.28}, "mean_basin_volumes_Å3": {"Sr": 27.1, "Hg": 50.3}}, "structure": {"cell": {"a": 8.89, "c": 4.604}, "sites": [["Sr", "2a", 0, 0, 0], ["Sr", "4h", 0.1561, 0.6561, 0.5], ["Hg", "4g", 0.3613, 0.8613, 0]], "relaxed_in": "r²SCAN", "starting_structure": "a calculated one from the Materials Project"}, "ground_state": {"method": "r²SCAN", "program": "our DFT code", "energy_above_hull_meV_per_atom": 5, "magnetic_order": "none"}, "run_times": {"this_property": ["Our DFT code, r²SCAN single point with Bader charges (10 atoms, 252 k-points): 38 s on 4 vCPUs (AMD EPYC)."]}}